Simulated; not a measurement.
{"formula": "K3GdCl6", "space_group": "P2_1/c", "property": "Mössbauer parameters", "of": {"nucleus": "155Gd"}, "method": {"name": "r²SCAN+rVV10", "program": "dft", "known_error": "In our tests its isomer shifts missed 17 measured ones by 0.02 mm/s on average, of a range of 0.7."}, "notes": ["The parameters are for atoms at rest. Velocities are for the γ ray of 86.5 keV. The coupling is eQVzz, for the ground level's tabulated quadrupole moment Q of +1270 mb (Stone, IAEA, INDC(NDS)-0833, 2021).", "The isomer shift is against a source in SmPd₃, from the density at the nucleus by a straight line that is fitted to the measured shifts of 17 sites. Thirteen of those sites are in closely related silicides, and none is in an oxide. In our tests on three metals, Vzz was 0.4 to 1.6 times the measured one.", "Spin–orbit coupling is left out, which can move the gradients at and beside Gd. In our tests it moved some heavy elements' by next to nothing, and Bi's in Bi₂Se₃ by over half.", "The gradients are those of the magnetic state, whose order, uneven filling of the orbitals or slight distortion can give a site a gradient or an asymmetry that the structure's symmetry forbids.", "The remaining notes are on the crystal's structure and ground state.", "The gap of a halide in r²SCAN+rVV10 is typically 25 to 35% too narrow, by our tests.", "r²SCAN+rVV10 can choose the wrong magnetic order, or give one to a crystal that really has none."], "caution": "The crystal's structure or ground state is in some doubt; see the notes after the results.", "structure": {"cell": {"a": 7.268, "b": 7.93, "c": 12.537, "beta": 123.03}, "sites": [["K", "2a", 0, 0, 0], ["K", "4e", 0.2098, 0.084, 0.7435], ["Gd", "2d", 0.5, 0, 0.5], ["Cl", "4e", 0.1439, 0.1736, 0.4433], ["Cl", "4e", 0.2614, 0.716, 0.4233], ["Cl", "4e", 0.4032, 0.0587, 0.2655]], "relaxed_in": "r²SCAN+rVV10", "starting_structure": "a calculated one from the Open Quantum Materials Database"}, "values": {"sites": {"Gd": {"isomer_shift_mm_per_s": 0.51, "quadrupole_coupling_mm_per_s": 0.79, "Vzz_1e21_V_per_m2": 1.8, "asymmetry": 0.79, "Vzz_axis": "at 75° to its shortest bond (to Cl)"}}}, "ground_state": {"method": "r²SCAN+rVV10", "program": "dft", "energy_above_hull_meV_per_atom": 28, "magnetic_order": "ferromagnetic", "kind_of_order_is_decided_in_this_method": false}, "notes_on_the_results": {"notes": ["No hyperfine field is given, since in our tests at Eu and Gd its contact part was 3 to 8 times the whole measured field.", "The remaining notes are on the crystal's structure and ground state.", "Another structure of this formula, one from the Materials Project in space group P2_1/c too but with its atoms arranged differently, lies 5 meV per atom below the crystal.", "The magnetic order is undecided, since the lowest states are too close to rank with confidence. The spins lie 7.3 Å or more apart and hardly couple, so they would be paramagnetic at all but the lowest temperatures.", "The gap depends on the order: in r²SCAN+rVV10 and on the same k-points, another state, with opposed spins and no net moment, has a gap that is 0.06 eV wider."]}, "run_times": {"this_property": ["r²SCAN+rVV10 single point with electric field gradients (20 atoms, 72 k-points, spin-polarised): 70 s on 16 vCPUs (Intel Xeon)."]}}